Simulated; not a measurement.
{"formula": "Sr2HfPt4Ga3", "space_group": "P-4m2", "property": "optical response and colour of a metal", "method": {"name": "r²SCAN", "program": "dft", "known_error": "In our tests on 21 metals, its reflectance near 633 nm missed the measured one by 4 percentage points in the median, but by 19 to 28 in copper, TiN and AuAl₂, and in an earlier test by 38 in VN."}, "notes": ["The spectrum is that of independent particles, without local fields or spin–orbit coupling. The free electrons' damping isn't calculated, but taken as 0.1 eV. The transitions between bands are smeared by 0.1 eV, and their lifetimes, which would smooth peaks and dips, are left out.", "A reflectance is a flat surface's at normal incidence, and the colour is that of its mirror reflection in daylight. They and ε are means over polarisations. The film is free-standing and has that mean ε, and the sunlight is AM1.5G. The sphere is far smaller than the wavelength, and a value for a range is a mean over photon energy. The dip is the lowest clear local minimum from 390 to 750 nm, and its place is only rough.", "The lowest plasmon is taken as the first energy at which ε₁ rises through zero with an ε₂ under 2, or under 5 if that zero is sharp. The strongest peak of energy loss can lie far higher. Over 8 eV ε₁ often grazes zero, so the plasmon can be many eV wide, and another zero could have counted. Its energy hasn't been tested against measurement."], "values": {"unscreened_plasma_energy_of_free_electrons_eV": 3.13, "least_unscreened_plasma_energy_over_polarisations_eV": 1.49, "polarisation_of_plasmon_and_onset": "across c", "lowest_plasmon_eV": 13.23, "interband_onset_eV": null, "reflectance_percent": {"450 nm": 46, "550 nm": 43, "633 nm": 57, "650 nm": 59}, "permittivity_at_633_nm": {"ε1": -7.2, "ε2": 13}, "dip_in_reflectance": {"wavelength_nm": 550, "reflectance_percent": 43}, "interband_ε2": {"0.5 eV": 52, "0.75 eV": 44, "1 eV": 42, "1.25 eV": 26, "1.5 eV": 27, "2 eV": 12, "3 eV": 9.3, "5 eV": 6.8}, "plasmonic_quality_−ε1/ε2_at_633_nm": 0.53, "colour_CIELAB": {"L*": 75, "a*": 6, "b*": 2, "C*": 6}, "sunlight_absorbed_by_an_opaque_piece_percent": 42, "daylight_through_a_10_nm_film_percent": 38, "width_of_hyperbolic_range_eV": 0.0, "absorption_of_a_small_sphere_in_water_um2_per_um3": {"400 to 700 nm": 22, "700 to 1350 nm": 5.8}, "mean_interband_ε2_from_800_to_2500_nm": 37}, "structure": {"cell": {"a": 4.299, "c": 11.034}, "sites": [["Sr", "2g", 0, 0.5, 0.2652], ["Hf", "1a", 0, 0, 0], ["Pt", "1c", 0.5, 0.5, 0.5], ["Pt", "1d", 0, 0, 0.5], ["Pt", "2g", 0, 0.5, 0.8571], ["Ga", "1b", 0.5, 0.5, 0], ["Ga", "2g", 0, 0.5, 0.6233]], "relaxed_in": "r²SCAN", "starting_structure": "a calculated one from the Alexandria database"}, "ground_state": {"method": "r²SCAN", "program": "dft", "energy_above_hull_meV_per_atom": 46, "magnetic_order": "none"}, "notes_on_the_results": {"notes": ["The free electrons' plasma energy is 3.13 eV (3.7 across c and 1.5 along c). The plasmon is given for light polarised across c, where the crystal conducts best. That polarisation's ε₁ first rises through zero at 2.15 eV, but with an ε₂ of 7.6 that is too damped to count as a plasmon. The lowest zero that is sharp, or has little loss, is the plasmon at 13.23 eV.", "For light polarised across c, the ε₂ of the transitions between bands is already over 1 at 0.3 eV, the lowest energy that is looked at, so no onset is given. A clear window, in which it stays under 1 just above the plasmon, is looked for only where the plasmon lies under 5 eV.", "At 633 nm, by axis, ε is −3.3 + 11i across c and −15 + 19i along c. Depending on the polarisation, it reflects 51% across c and 71% along c, a contrast of 20 points.", "Between 0.5 and 5 eV, a small sphere of it in water absorbs with its most prominent peak at 2.13 eV, where its cross-section for each volume is 21 μm² per μm³ and ε is −0.63 + 7.9i for the polarisation that absorbs most. By 5 eV that cross-section has risen further, to 62. The sphere's plasmon needs ε₁ near −3.5 and a small ε₂.", "From 0.3 eV, the lowest energy that is looked at, to 1.50 eV, ε₁ is negative for one polarisation and positive for another, and that is the widest of several such stretches. But to count as hyperbolic it has to be larger in size than ε₂ in both, and no such range is 0.05 eV wide. Within that stretch it comes nearest at 0.54 eV, where ε is −48 + 55i across c and 41 + 48i along c."]}, "run_times": {"this_property": ["r²SCAN single point with independent-particle optics (10 atoms, 294 k-points, 147-point k-mesh for the optics, 177 bands, k·p interpolation between the k-points): 2.3 min on 4 vCPUs (AMD EPYC)."]}}